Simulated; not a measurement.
{"material": "amorphous SiO₂/largely crystalline HfO₂ with an oxide layer of 75% Lu and 25% Ca", "family": "dipole layers between amorphous silica and largely crystalline hafnia", "design": {"dopant": "Ca", "codopant": "Lu", "share": 75}, "added_cations_1e14_per_cm2": {"Ca": 1.81, "Lu": 5.44}, "method": "Learned potentials made this structure. NEP89 quenched the two films, and PET-MAD relaxed them, and then, with every mass set to 25 u, melted the middle of the stack at 5000 K, held it at 3200 K for 4.5 ps, cooled it to 1400 K in 9 ps and then to 100 K, and relaxed it. r²SCAN at 500 eV (PAW, Γ point, dipole correction) then relaxed it for up to 12 steps, towards 0.12 eV/Å. Atoms tagged 0 stayed where the potentials put them, and those tagged 2 moved as one body. The undoped stacks' and crystalline oxides' values were calculated beforehand in the DFT code, with the same PAW files. A threshold shift is the vacuum step of a blank, which is the same stack with a layer of HfO₂, less this stack's.", "check_against_measurements": "This method missed its check: for six elements, differences between mean shifts were 0.32 V off, where 0.25 was allowed and predicting no change gives 0.44. That supports a large change's direction, and not its size. The other quantities are unchecked. No measured shift was compared for Ca. No measured shift was compared for Lu.", "limits": "There is no silicon channel, gate metal or fixed charge, and the layer was put at the interface by hand. The potentials have no explicit long-range electrostatics. PET-MAD's energies favour large dipoles more than r²SCAN's do, so it probably exaggerates differences between layers. The slab's free faces can set its gap. The melt's height is fixed by an assumed volume for each oxide, which the added thickness mostly repeats.", "note": "This is one small glass. Its step scatters from glass to glass by 0.6 to 1.2 V, depending on the layer, so only the mean of many is a prediction. A state's shares are as the DFT code divides it among the atoms, and another division would give other shares.", "zero_of_the_shifts": "The blank only adds HfO₂ to HfO₂, which should shift nothing, yet its vacuum step lies 0.26 ± 0.05 V from that of the stack with no layer, for an unknown cause. So the zero of these shifts is unsure by about that much, and those from the blank were mostly more negative than the measured ones.", "threshold_shift_of_all_cells_V": {"mean": -0.442, "standard_error": 0.078, "cells": 128, "mean_from_the_stack_with_no_layer": -0.178}, "r2SCAN": {"vacuum_step_hafnia_less_silica_eV": -2.103, "slab_gap_eV": 3.598, "highest_filled_state_shares": {"O": 0.94, "Si": 0.04, "Hf": 0.0, "Ca": 0.02, "Lu": 0.0}, "lowest_empty_state_shares": {"O": 0.39, "Si": 0.0, "Hf": 0.61, "Ca": 0.0, "Lu": 0.0}, "threshold_shift_V": 0.752, "largest_force_left_eV_per_angstrom": 0.106, "dopants": {"Ca": {"effective_coordination_number": 5.16, "oxygen_bond_angstrom": 2.375, "share_of_its_oxygens_on_Si": 0.5, "share_of_its_oxygens_on_Hf": 0.58}, "Lu": {"effective_coordination_number": 4.89, "oxygen_bond_angstrom": 2.191, "share_of_its_oxygens_on_Si": 0.44, "share_of_its_oxygens_on_Hf": 0.68}}, "Si_O_Si_bridges": 40, "oxygens_on_one_Si": 16, "O_O_bonds": 0}, "structure_from_the_learned_potentials": {"cell_angstrom": [10.5, 10.5, 29.0], "elements": "O O O O Si O O Si O Si O Si O O O O O Si Si O O Si Si Si O Si O O O Si O O O Si Si O O O Si O Si O O Si O Si O O Si O O O O O Si O O O O O O Si O Si Si O O O Si O O Si O O Hf O O O O O Hf O Hf Hf O O O Hf Hf O Hf Hf O O Hf Hf O O O O O O O O O Hf O O Hf Hf O O O O O O O Hf O O O Hf Hf Hf O Hf Hf O O O Hf O O O Hf O O O Hf O Hf O Hf O O O Ca O Lu Lu O Ca Lu Lu Lu O O O O O O Lu O", "tags": "1110101011001110101010100111111101010000011100000000000110011100111100011122121222121121222221111111221212212122121121211121112222122112211121221111111111111111111", "positions_angstrom": [[3.179, 4.283, 11.976], [7.546, 8.042, 9.98], [3.796, 10.47, 12.118], [5.884, 2.443, 5.695], [2.85, 0.372, 13.387], [0.564, 1.267, 5.61], [9.011, 8.776, 17.647], [8.22, 1.629, 8.495], [8.912, 5.996, 9.43], [3.807, 3.674, 10.571], [4.979, 0.571, 7.46], [3.121, 4.092, 7.878], [2.222, 6.401, 13.213], [0.366, 8.739, 10.07], [3.905, 7.58, 16.208], [8.508, 2.124, 5.455], [6.995, 6.399, 15.131], [9.2, 8.319, 6.072], [1.326, 7.889, 9.16], [8.0, 7.351, 5.466], [8.476, 2.124, 10.023], [5.835, 0.018, 8.713], [6.462, 7.733, 11.173], [1.862, 1.843, 8.972], [3.276, 1.653, 5.826], [4.344, 7.79, 9.258], [0.588, 1.6, 9.989], [3.414, 4.733, 9.356], [10.375, 4.034, 10.243], [10.275, 5.652, 10.231], [4.846, 5.863, 13.476], [1.005, 6.284, 9.374], [7.012, 6.582, 7.743], [6.479, 5.864, 13.64], [3.934, 6.487, 6.364], [2.859, 8.124, 9.837], [9.583, 1.3, 7.692], [5.411, 6.386, 5.67], [4.66, 1.943, 6.644], [0.157, 7.94, 5.423], [6.974, 6.236, 6.142], [2.835, 5.664, 17.507], [5.593, 0.691, 10.175], [9.972, 2.543, 10.686], [1.915, 0.639, 7.88], [9.534, 1.0, 6.088], [1.792, 3.168, 8.009], [2.84, 7.321, 5.505], [8.152, 7.243, 8.703], [7.395, 0.229, 8.307], [2.162, 9.77, 5.619], [4.149, 7.168, 7.806], [7.429, 4.682, 5.823], [3.195, 5.057, 6.59], [1.643, 8.293, 6.002], [6.789, 9.596, 15.796], [5.165, 7.032, 10.442], [9.048, 9.944, 5.821], [7.467, 2.858, 7.737], [7.004, 6.798, 12.379], [6.162, 1.165, 12.673], [3.367, 5.233, 13.294], [4.41, 3.12, 7.734], [1.981, 0.748, 6.235], [5.398, 0.14, 11.721], [9.512, 2.452, 12.229], [5.303, 9.034, 8.891], [3.05, 2.254, 10.061], [7.337, 3.072, 6.129], [9.196, 7.953, 7.675], [1.437, 8.235, 7.599], [2.473, 6.997, 16.636], [1.271, 0.073, 13.158], [0.338, 8.565, 19.791], [2.252, 0.557, 23.149], [0.5, 6.955, 23.574], [4.118, 3.255, 19.898], [2.256, 9.803, 21.565], [3.79, 0.457, 19.25], [5.753, 9.811, 21.562], [9.251, 0.558, 23.147], [5.753, 7.284, 21.762], [9.31, 9.905, 19.407], [5.752, 0.56, 23.146], [9.603, 0.235, 15.207], [1.03, 7.116, 15.962], [5.752, 2.034, 21.756], [2.788, 2.739, 15.592], [7.503, 8.397, 22.045], [7.503, 4.515, 23.519], [5.752, 5.81, 23.15], [0.504, 3.143, 22.047], [4.004, 4.514, 23.522], [0.61, 3.241, 19.822], [9.422, 4.491, 19.25], [0.531, 1.887, 18.006], [2.991, 4.473, 14.697], [3.952, 5.742, 19.808], [10.299, 6.121, 11.786], [2.247, 8.006, 18.027], [0.502, 4.513, 23.519], [9.253, 7.279, 21.753], [6.225, 0.882, 18.287], [7.506, 6.957, 23.572], [7.484, 9.053, 19.902], [7.503, 3.147, 22.045], [2.252, 7.276, 21.759], [8.782, 5.975, 17.904], [4.001, 8.395, 22.049], [4.544, 2.064, 18.188], [7.503, 9.765, 23.52], [0.501, 9.763, 23.516], [5.617, 3.667, 17.732], [2.252, 2.026, 21.758], [4.004, 8.552, 19.941], [7.566, 3.768, 19.873], [4.0, 6.956, 23.577], [5.777, 4.637, 19.438], [9.254, 2.029, 21.758], [0.936, 2.169, 15.822], [9.718, 3.424, 17.642], [2.321, 4.521, 19.327], [4.002, 3.146, 22.047], [4.257, 7.176, 18.472], [0.646, 5.697, 19.296], [2.077, 9.81, 19.238], [2.252, 5.806, 23.151], [5.752, 4.562, 21.564], [4.002, 1.706, 23.573], [4.004, 9.764, 23.522], [0.28, 6.181, 13.7], [7.501, 1.708, 23.571], [9.25, 9.807, 21.562], [1.464, 10.491, 17.409], [5.649, 9.913, 19.484], [9.253, 4.556, 21.561], [0.502, 1.704, 23.577], [8.01, 2.273, 15.431], [8.068, 0.55, 16.345], [5.481, 8.758, 17.85], [9.252, 5.809, 23.145], [0.574, 0.609, 19.679], [0.503, 8.392, 22.044], [2.255, 4.555, 21.566], [9.118, 0.903, 18.067], [0.0, 8.108, 13.813], [1.367, 8.615, 11.938], [2.48, 2.94, 17.851], [6.978, 2.9, 11.929], [4.696, 9.744, 16.001], [9.951, 4.581, 14.587], [8.083, 4.436, 16.008], [9.859, 2.37, 14.341], [7.264, 7.609, 16.961], [0.819, 9.565, 15.103], [7.05, 4.36, 13.455], [4.164, 1.379, 16.34], [5.374, 3.509, 10.828], [3.103, 9.79, 14.612], [3.079, 1.883, 13.853], [6.02, 9.144, 11.828], [0.007, 7.264, 18.034], [6.094, 6.337, 18.386]]}, "structure_after_r2SCAN": {"cell_angstrom": [10.5, 10.5, 29.0], "elements": "O O O O Si O O Si O Si O Si O O O O O Si Si O O Si Si Si O Si O O O Si O O O Si Si O O O Si O Si O O Si O Si O O Si O O O O O Si O O O O O O Si O Si Si O O O Si O O Si O O Hf O O O O O Hf O Hf Hf O O O Hf Hf O Hf Hf O O Hf Hf O O O O O O O O O Hf O O Hf Hf O O O O O O O Hf O O O Hf Hf Hf O Hf Hf O O O Hf O O O Hf O O O Hf O Hf O Hf O O O Ca O Lu Lu O Ca Lu Lu Lu O O O O O O Lu O", "tags": "1110101011001110101010100111111101010000011100000000000110011100111100011122121222121121222221111111221212212122121121211121112222122112211121221111111111111111111", "positions_angstrom": [[3.224, 4.308, 11.863], [7.521, 8.142, 9.888], [3.761, 10.358, 11.8], [5.884, 2.443, 5.695], [2.881, 0.359, 13.08], [0.564, 1.267, 5.61], [9.598, 8.702, 17.145], [8.22, 1.629, 8.495], [8.875, 6.021, 9.483], [3.869, 3.641, 10.512], [4.979, 0.571, 7.46], [3.121, 4.092, 7.878], [2.361, 6.488, 13.035], [0.297, 8.623, 10.01], [4.279, 7.487, 15.638], [8.508, 2.124, 5.455], [7.163, 6.447, 14.86], [9.2, 8.319, 6.072], [1.293, 7.802, 9.119], [8.0, 7.351, 5.466], [8.471, 2.101, 10.022], [5.835, 0.018, 8.713], [6.491, 7.723, 11.078], [1.862, 1.843, 8.972], [3.276, 1.653, 5.826], [4.3, 7.768, 9.266], [0.599, 1.593, 9.989], [3.469, 4.731, 9.333], [10.332, 4.021, 10.186], [10.284, 5.639, 10.178], [4.974, 5.956, 13.226], [0.976, 6.192, 9.22], [7.012, 6.582, 7.743], [6.591, 5.873, 13.421], [3.934, 6.487, 6.364], [2.803, 8.009, 9.852], [9.583, 1.3, 7.692], [5.411, 6.386, 5.67], [4.66, 1.943, 6.644], [0.157, 7.94, 5.423], [6.974, 6.236, 6.142], [3.328, 5.583, 17.079], [5.741, 0.716, 10.188], [9.968, 2.536, 10.647], [1.915, 0.639, 7.88], [9.534, 1.0, 6.088], [1.792, 3.168, 8.009], [2.84, 7.321, 5.505], [8.152, 7.243, 8.703], [7.395, 0.229, 8.307], [2.162, 9.77, 5.619], [4.149, 7.168, 7.806], [7.429, 4.682, 5.823], [3.195, 5.057, 6.59], [1.643, 8.293, 6.002], [7.227, 9.586, 15.417], [5.193, 7.001, 10.388], [9.048, 9.944, 5.821], [7.467, 2.858, 7.737], [7.172, 6.762, 12.177], [6.025, 1.029, 12.748], [3.493, 5.325, 13.089], [4.41, 3.12, 7.734], [1.981, 0.748, 6.235], [5.387, 0.06, 11.644], [9.526, 2.442, 12.185], [5.164, 9.101, 8.98], [3.076, 2.235, 10.034], [7.337, 3.072, 6.129], [9.196, 7.953, 7.675], [1.437, 8.235, 7.599], [2.896, 6.86, 16.139], [1.295, 0.094, 12.957], [0.846, 8.429, 19.33], [2.718, 0.433, 22.632], [0.966, 6.832, 23.057], [4.602, 3.164, 19.395], [2.722, 9.68, 21.048], [4.246, 0.368, 18.756], [6.219, 9.687, 21.045], [9.718, 0.434, 22.63], [6.219, 7.16, 21.246], [9.794, 9.777, 18.921], [6.218, 0.437, 22.629], [9.862, 0.415, 15.075], [1.398, 6.818, 15.609], [6.218, 1.91, 21.239], [3.165, 2.682, 15.19], [7.97, 8.274, 21.528], [7.969, 4.391, 23.002], [6.218, 5.686, 22.633], [0.97, 3.019, 21.53], [4.47, 4.391, 23.005], [1.053, 3.114, 19.321], [9.842, 4.381, 18.764], [0.894, 1.795, 17.594], [3.202, 4.522, 14.493], [4.42, 5.659, 19.339], [10.443, 6.138, 11.707], [2.69, 7.935, 17.49], [0.969, 4.389, 23.002], [9.719, 7.155, 21.236], [6.688, 0.82, 17.82], [7.972, 6.834, 23.055], [7.923, 8.916, 19.325], [7.97, 3.024, 21.528], [2.719, 7.152, 21.242], [9.18, 5.898, 17.554], [4.468, 8.272, 21.532], [4.965, 1.972, 17.688], [7.969, 9.642, 23.003], [0.967, 9.639, 22.999], [6.085, 3.573, 17.222], [2.719, 1.902, 21.241], [4.46, 8.446, 19.44], [7.994, 3.654, 19.38], [4.467, 6.832, 23.06], [6.223, 4.555, 18.936], [9.72, 1.905, 21.241], [1.336, 2.129, 15.483], [10.05, 3.285, 17.176], [2.787, 4.426, 18.846], [4.468, 3.023, 21.53], [4.688, 7.07, 17.962], [1.106, 5.555, 18.842], [2.528, 9.705, 18.767], [2.718, 5.683, 22.634], [6.218, 4.438, 21.047], [4.468, 1.582, 23.056], [4.47, 9.641, 23.006], [0.425, 6.197, 13.63], [7.968, 1.584, 23.054], [9.716, 9.683, 21.045], [1.788, 10.399, 16.988], [6.074, 9.806, 18.969], [9.72, 4.432, 21.044], [0.969, 1.581, 23.06], [8.097, 2.294, 15.088], [8.229, 0.662, 16.109], [5.835, 8.704, 17.309], [9.718, 5.685, 22.628], [1.042, 0.485, 19.263], [0.97, 8.269, 21.528], [2.721, 4.431, 21.049], [9.475, 0.855, 17.778], [0.036, 8.091, 13.824], [1.34, 8.569, 11.838], [2.944, 2.848, 17.41], [6.988, 2.73, 11.949], [5.078, 9.619, 15.355], [10.037, 4.626, 14.456], [8.014, 4.404, 15.723], [10.081, 2.46, 14.22], [7.716, 7.662, 16.56], [0.963, 9.643, 14.962], [7.065, 4.333, 13.348], [4.59, 1.278, 15.851], [5.422, 3.424, 10.814], [3.218, 9.824, 14.318], [3.222, 1.886, 13.416], [6.022, 9.076, 11.837], [0.46, 7.107, 17.595], [6.524, 6.255, 17.874]]}, "run_times": ["melt and quench of 2 cells with the learned potential PET-MAD, 64 runs (163 atoms): 2,431 to 6,362 s each on 4 vCPUs (AMD EPYC, Intel Xeon).", "r²SCAN relaxation, 128 runs (163 atoms): 152 to 1,458 s each on 16 vCPUs (AMD EPYC, Intel Xeon).", "HSE06 single point, 4 runs (163 atoms): 861 to 1,273 s each on 16 vCPUs (AMD EPYC, Intel Xeon)."]}